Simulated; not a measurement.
{"formula": "Tb2O3", "space_group": "Ia-3", "property": "band gap", "method": {"name": "HSE06, without phonons or spin–orbit coupling", "program": "our DFT code"}, "notes": ["HSE06's band edges were sought on its k-mesh, at points where the ground state's bands lie at or near their edges, and where its own levels pointed to a narrower gap. So a place that symmetry doesn't fix is usually taken from those bands, and is only rough.", "Real 4f levels can lie within the gap, and absorb light below it.", "Coordinates of k are in the reciprocal axes of the conventional cell.", "The remaining notes are on the crystal's structure and ground state.", "Tb is calculated as trivalent, with its 4f electrons held in the core, so their moment and levels are left out. Its PAW file is pslibrary's, regenerated with an added f projector that was set by agreement with VASP."], "caution": "The crystal's structure or ground state is in some doubt; see the notes after the results.", "values": {"band_gap_eV": 5.43, "gap_type": "indirect, but nearly direct", "valence_top_at": "near k = (0.5, 0, 0)", "conduction_bottom_at": "Γ", "least_direct_gap_eV": 5.46, "least_direct_gap_at": "Γ"}, "measured": ["The measured band gap is 3.8 eV, at an unstated temperature, by optical measurements, taken here to be of the form with space group Ia-3 (quoted by Gillen et al., arXiv:1208.0503, 2012). The calculation holds the 4f electrons of Tb in the core, and so leaves out their levels, which may set a measured gap.", "A measured gap includes the effects of vibrations and of spin–orbit coupling, which usually narrow it, and an optical one is lower again by the exciton's binding. Where the gap is indirect, a value that isn't said to be direct or indirect may be the lowest direct gap.", "Measured: band gap 3.8 eV.", "Measured: band gap 3.7 eV.", "Measured: band gap 3.8 eV (optical edge)."], "structure": {"cell": {"a": 10.676}, "sites": [["Tb", "8a", 0, 0, 0], ["Tb", "24d", 0.2822, 0, 0.25], ["O", "48e", 0.0989, 0.141, 0.6294]], "relaxed_in": "r²SCAN", "starting_structure": "a calculated one from the Materials Project"}, "ground_state": {"method": "r²SCAN", "program": "our DFT code", "energy_above_hull_meV_per_atom": 0, "band_gap_eV": 4.45, "magnetic_order_without_4f_moments": "none"}, "notes_on_the_results": {"notes": ["At their nearest, the two edges' k-points lie 0.29 Å⁻¹ apart.", "The remaining notes are on the crystal's structure and ground state.", "Only estimates put some other structures of this formula higher, so one may still be lower. They rest partly on a stored DFT result in VASP's r²SCAN+rVV10, shifted by a fit to the scale of our DFT code's r²SCAN, and partly on a structure that a learned potential relaxed, and DFT didn't.", "Tb's filled 4f level can really lie above the anions' bands, and narrow the gap greatly. Tb₂O₃'s measured optical gap is 3.8 eV (quoted by Gillen et al., arXiv:1208.0503), while in our test HSE06 gave 5.1 with Tb's 4f shell frozen."], "on_the_method": {"known_error": "In our tests on crystals other than halides to which it gave 4 to 6 eV, HSE06 missed 14 measured band gaps by 0.4 eV on average, nearly always too narrow, and 28 edges of absorption by as much, either way."}}, "run_times": {"this_property": ["Our DFT code, HSE06 single point with band energies (40 atoms, 2×2×2 k-mesh, bands at 2 k-points): 3.3 min on 16 vCPUs (AMD EPYC)."]}}